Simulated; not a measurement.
{"formula": "LiMn2P3O10", "space_group": "P2_1/m", "property": "effective masses", "method": {"name": "r²SCAN+U without spin–orbit coupling or phonons, as the bare bands' conductivity masses, averaged over each edge's carriers at 300 K", "program": "The DFT code and BoltzTraP2 26.3.1"}, "notes": ["A carrier's mass is the harmonic mean over directions.", "The distance to the next band is the least at one k-point, among the states within 0.1 eV of the edge.", "The moments are held in their order, which a real crystal may have lost at 300 K. Another order, even of nearly the same energy, can halve or double a heavy mass.", "Values are capped at 50 mₑ. A heavier mass is only rough, and the interpolation's noise can make it far too light.", "These masses can depend strongly on the U, and with the same U two codes differed by a quarter in one of our tests. Real carriers in such a crystal may hop as small polarons, which are left out.", "Coordinates of k are in the reciprocal axes of the conventional cell.", "The remaining notes are on the crystal's structure and ground state.", "In our tests on oxides of divalent Mn or Ni, the gap in r²SCAN with a U was mostly too narrow, by up to 1.8 eV.", "r²SCAN+U can choose the wrong magnetic order, or give one to a crystal that really has none."], "caution": "Some of these results are doubtful; see the notes after them.", "structure": {"cell": {"a": 4.645, "b": 8.702, "c": 9.149, "beta": 97.39}, "sites": [["Li", "2a", 0, 0, 0], ["Mn", "4f", 0.0346, 0.0642, 0.3318], ["P", "2e", 0.3315, 0.25, 0.8247], ["P", "2e", 0.4579, 0.25, 0.1378], ["P", "2e", 0.598, 0.25, 0.5365], ["O", "2e", 0.3002, 0.25, 0.4466], ["O", "2e", 0.5562, 0.25, 0.9721], ["O", "2e", 0.554, 0.25, 0.709], ["O", "2e", 0.7493, 0.25, 0.2345], ["O", "4f", 0.1595, 0.1038, 0.8186], ["O", "4f", 0.231, 0.6039, 0.4829], ["O", "4f", 0.2825, 0.1044, 0.1495]], "relaxed_in": "r²SCAN+U (U = 1.7 eV on Mn)", "starting_structure": "a calculated one from the Materials Project"}, "values": {"electron_mass_mₑ": 0.52, "electron_masses_by_direction_mₑ": {"normal to the ab plane": 0.48, "along b": 0.53, "along a": 0.55}, "electron_density_of_states_mass_mₑ": 0.51, "effective_density_of_conduction_states_at_300_K_per_cm3": 9.1e+18, "conduction_bottom_at": "Γ", "distance_to_the_next_conduction_band_of_its_spin_eV": 0.62, "hole_mass_mₑ": 47, "hole_masses_by_direction_mₑ": {"at 20° from the normal to the ab plane": 25, "at 20° from a": "over 50", "along b": "over 50"}, "hole_density_of_states_mass_mₑ": 24, "effective_density_of_valence_states_at_300_K_per_cm3": 2.9e+21, "valence_top_at": "zone-boundary point k = (0.5, 0, −0.5)", "distance_to_the_next_valence_band_of_its_spin_eV": 0.04}, "ground_state": {"method": "r²SCAN+U", "program": "dft", "energy_above_hull_meV_per_atom": 0, "magnetic_order": "antiferromagnetic"}, "notes_on_the_results": {"notes": ["The valence band comes within 0.02 eV of its top at Γ too.", "Holes, whose edge lies at the zone-boundary point k = (0.5, 0, −0.5): 24.6 mₑ at 20° from the normal to the ab plane, 63 at 20° from a and 140 along b, with a harmonic mean of 47.1. Their band comes within 0.02 eV of that edge at Γ, where the gap counts as direct. Their density-of-states mass, with all bands and valleys, is 23.6 mₑ. At the edge's own wavevector, the next band of its spin lies 0.11 eV lower. Among the states within 0.1 eV of the edge, that vertical distance falls to about 0.04 eV."], "on_the_method": {"known_error": "We have no test on magnets or on bands as narrow as its holes', whose masses depend strongly on the functional and the U, and whose real carriers often hop as small polarons."}}, "run_times": {"this_property": ["r²SCAN+U single point with band energies, 5 runs (32 atoms, 108 k-points, spin-polarised): from 63 s (bands at 74 k-points) to 4.5 min (bands at 320 k-points) on 16 vCPUs, summing to 12 min.", "BoltzTraP2, band interpolation and Boltzmann transport (32 atoms, 10 bands, 543 irreducible k-points): 9 s on 4 vCPUs (AMD EPYC).", "Together these used 3.1 vCPU-hours."]}}